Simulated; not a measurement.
{"formula": "Cs2TaBr5Cl", "space_group": "I4mm", "property": "orbital make-up of the electronic states", "method": {"name": "r²SCAN+rVV10, with Löwdin's projections of the states", "program": "our DFT code", "known_error": "In our tests on 61 crystals, our DFT code and VASP agreed within 0.05 eV on a centre and 1 point on a share nine times in ten, but another choice of orbitals often changes a share by 10 to 60% of itself, and typically moves a centre by 0.1 eV, or by 0.3 for an early metal's d and 0.7 for a metal's p."}, "notes": ["Our DFT code projects the states on free atoms' orbitals, made orthogonal by Löwdin's method, and our own script averages over energy, so counts and shares are approximate.", "A shell's centre is the mean energy of the middle 80% of its filled states, over all its element's atoms, and its marks are the means around their 10% and 90% points. Its count includes its share of the bonds, so a formally empty shell has one too.", "Energies are from the valence-band top, and states are counted down to −17 eV. A shell may have gaps between its marks, so its centre is a mean and needn't be a level. Weight in a distant band can pull a mark far out, and the centre too.", "The shares of the highest filled and the lowest empty state are means over any states that are degenerate with them. Those within 0.3 eV can differ, since a flatter band nearby can outweigh that state.", "The rest of the states lies in shells that aren't named, such as most elements' outer s, or in no orbital, as between the atoms. Most metals' empty p shells aren't projected on, so their neighbours' counts and shares take in part of that weight.", "The empty d shell of Cs isn't projected on, so the other atoms' shares take in part of that weight.", "These states are calculated without spin–orbit coupling, which would split Br 4p, Cs 5p and Ta 5d.", "The remaining notes are on the crystal's structure and ground state.", "Without a U, the gap in r²SCAN+rVV10 of a compound with moments on an open d shell can be several times too narrow.", "The magnetic orders were compared without spin–orbit coupling, which is strong on Ta, and can change which is lowest.", "r²SCAN+rVV10 can choose the wrong magnetic order, or give one to a crystal that really has none."], "values": {"filled_shells": {"Cs 5p": {"electrons_per_atom": 6.0, "centre_eV": -8.65, "lower_mark_eV": -8.7, "upper_mark_eV": -8.4}, "Ta 5d": {"electrons_per_atom": 3.5, "centre_eV": null, "lower_mark_eV": null, "upper_mark_eV": 0.0}, "Br 4p": {"electrons_per_atom": 5.5, "centre_eV": -3.57, "lower_mark_eV": -5.1, "upper_mark_eV": -2.5}, "Cl 3p": {"electrons_per_atom": 5.4, "centre_eV": -4.65, "lower_mark_eV": -6.1, "upper_mark_eV": -3.1}}, "shares_within_0.3_eV_of_the_valence_band_top_percent": {"Ta 5d": 70, "Br 4p": 26, "the rest": 4}, "shares_within_0.3_eV_of_the_conduction_band_bottom_percent": {"Ta 5d": 75, "Br 4p": 14, "Cl 3p": 6, "the rest": 5}, "shares_of_the_highest_filled_state_percent": {"Ta 5d": 69, "Br 4p": 29, "the rest": 2}, "shares_of_the_lowest_empty_state_percent": {"Ta 5d": 76, "Br 4p": 11, "Cl 3p": 6, "the rest": 7}}, "structure": {"cell": {"a": 7.675, "c": 10.23}, "sites": [["Cs", "4b", 0, 0.5, 0], ["Ta", "2a", 0, 0, 0.2481], ["Br", "2a", 0, 0, 0.4966], ["Br", "8c", 0.2392, 0.2392, 0.25], ["Cl", "2a", 0, 0, 0.0167]], "relaxed_in": "r²SCAN+rVV10", "starting_structure": "a calculated one from the Alexandria database"}, "ground_state": {"method": "r²SCAN+rVV10", "program": "our DFT code", "energy_above_hull_meV_per_atom": 0, "magnetic_order": "antiferromagnetic"}, "notes_on_the_results": {"notes": ["Part of Ta 5d lies far down, among the s bands, which pull its lower mark down to −10.7 eV, and can pull its centre too, which comes out at −4.17 eV, so neither is given as a value.", "The highest energy at which Cs 5p holds most of the states is −8.51 eV, and the next band begins 2.00 eV above that."]}, "run_times": {"this_property": ["Our DFT code, r²SCAN+rVV10 single point with density of states (18 atoms, 48 k-points, 320-point k-mesh for the density of states, spin-polarised): 80 s on 16 vCPUs (AMD EPYC)."]}}